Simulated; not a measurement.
{"formula": "HfMoCo4", "space_group": "F-43m", "property": "plasma frequency and Fermi velocity", "method": {"name": "r²SCAN", "program": "The DFT code and BoltzTraP2 26.3.1", "known_error": "In our tests on 28 metals, its plasma frequencies missed the measured ones by 13% in the median and were mostly too high, most of all in the magnets Fe and FeSn, at 1.7 and 2.6 times the measured."}, "notes": ["BoltzTraP2 interpolated the bands from 104 irreducible k-points. The sums over the Fermi surface are at 300 K, without spin–orbit coupling. The plasma frequency is Drude's, unscreened. All electrons are taken to have one mean free path λ, which isn't calculated. Correlations that make electrons heavier are left out.", "These are the figures of the magnetic order that is given, and can change much with that order.", "The remaining notes are on the crystal's structure and ground state.", "r²SCAN puts the magnetic metals Cr, Fe and Co too low in energy beside many of their compounds, so one that has been made can seem unstable, most of all where that element is among its competing phases.", "r²SCAN can give a metal moments that are too large, or that the real one lacks, and can choose the wrong order."], "values": {"plasma_frequency_eV": 2.64, "rms_fermi_velocity_1e5_m_per_s": 1.94, "resistivity_times_mean_free_path_1e-16_ohm_m2": 14.7, "spin_polarisation_of_current_percent": -47}, "structure": {"cell": {"a": 6.8}, "sites": [["Hf", "4a", 0, 0, 0], ["Mo", "4c", 0.25, 0.25, 0.25], ["Co", "16e", 0.6247, 0.6247, 0.6247]], "relaxed_in": "r²SCAN", "starting_structure": "a calculated one from the Alexandria database"}, "ground_state": {"method": "r²SCAN", "program": "dft", "energy_above_hull_meV_per_atom": 93, "magnetic_order": "ferromagnetic"}, "notes_on_the_results": {"notes": ["The mean plasma frequency is 1.36 eV for the majority spin and 2.26 eV for the minority spin, which add in squares. In these sums the two spins have 0.29 and 0.64 states per eV and atom, with root-mean-square velocities of 1.78 and 2.00 × 10⁵ m/s. With one relaxation time, the current's spin polarisation is 47%, in favour of the minority spin."]}, "run_times": {"this_property": ["r²SCAN single point with band energies, 2 runs (6 atoms, 10×10×10 k-mesh, spin-polarised): 27 s (bands at 45 k-points) and 38 s (bands at 104 k-points) on 4 vCPUs (Intel Xeon).", "r²SCAN single point with band energies (6 atoms, 10×10×10 k-mesh, bands at 320 k-points, spin-polarised): 11 s on 16 vCPUs (AMD EPYC).", "BoltzTraP2, band interpolation and Boltzmann transport, 2 runs (6 atoms, 12 bands): 7 s (45 irreducible k-points) and 7 s (104 irreducible k-points) on 4 vCPUs (AMD EPYC).", "Together these used 8.2 vCPU-minutes."]}}